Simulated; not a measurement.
{"formula": "YAgS2", "space_group": "R-3m", "property": "band gap", "method": {"name": "HSE06, without phonons or spin–orbit coupling, but for the values that name the coupling", "program": "dft", "known_error": "In our tests on 80 compounds of Cu or Ag, HSE06 missed the measured gap by 0.35 eV on average, and was usually too narrow."}, "notes": ["HSE06's band edges were sought on its k-mesh, at points where the ground state's bands lie at or near their edges, and where its own levels pointed to a narrower gap. So a place that symmetry doesn't fix is usually taken from those bands, and is only rough.", "Coordinates of k are in the reciprocal axes of the conventional cell."], "values": {"band_gap_eV": 3.1, "gap_type": "indirect", "valence_top_at": "zone-boundary point k = (0, 0, 1.5)", "conduction_bottom_at": "near k = (0.37, 0, 1.42)", "least_direct_gap_eV": 3.7, "least_direct_gap_at": "Γ", "band_gap_with_spin_orbit_eV": 3.04}, "structure": {"cell": {"a": 4.032, "c": 22.571}, "sites": [["Ag", "3a", 0, 0, 0], ["Y", "3b", 0, 0, 0.5], ["S", "6c", 0, 0, 0.1035]], "relaxed_in": "r²SCAN+rVV10", "starting_structure": "a calculated one from the Alexandria database"}, "ground_state": {"method": "r²SCAN+rVV10", "program": "dft", "energy_above_hull_meV_per_atom": 79, "band_gap_eV": 2.42, "magnetic_order": "none"}, "notes_on_the_results": {"notes": ["The gap with spin–orbit coupling is HSE06's, less the 0.06 eV that the coupling takes from the gap in r²SCAN on this structure.", "The remaining notes are on the crystal's structure and ground state.", "The crystal lies 79 meV per atom above another structure of this formula, one built by analogy with a form of YAgTe₂, in space group P-42_1m."]}, "run_times": {"this_property": ["HSE06 single point with band energies (4 atoms, 100 k-points, bands at 4 k-points): 12 s on 16 vCPUs (Intel Xeon).", "r²SCAN single point, 2 runs (4 atoms): 4 s (100 k-points) and 6 s (400 k-points) on 4 vCPUs (Intel Xeon).", "r²SCAN single point with band energies, 3 runs (4 atoms, 100 k-points): from 5 s (bands at 18 k-points) to 8 s (bands at 68 k-points) on 4 vCPUs (Intel Xeon), summing to 19 s.", "r²SCAN+SOC single point with band energies (4 atoms, 100 k-points, with a search for the band edges over many further k-points): 7 s on 16 vCPUs (Intel Xeon).", "Together these used 7.0 vCPU-minutes.", "Of these, the runs added for a study of the band edges with spin–orbit coupling (methods run: r²SCAN, r²SCAN+SOC) used 3.8 vCPU-minutes.", "A calculation may also rest on runs that weren't added for it."]}}